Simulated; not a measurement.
{"step": "CH2N* → HCN* + H*", "face": "Al₃Ta(110)", "about": "Part of a network of reactions for the thermal atomic layer deposition of Al3Ta on itself. The slab was cut from the crystal at rev-vdW-DF2's lattice (a = 3.846, c = 8.550 Å), and is 8.1 Å thick, with its lowest 57% of atoms held and Al outermost. In rev-vdW-DF2 it had the lowest surface energy of 23 endings of 9 low-index faces that aren't polar, each in its smallest cell, at chemical potentials midway between those of the film's equilibria with its two neighbouring solids. In rev-vdW-DF2's tests of this slab with Cl, CO and an adatom, a finer k-mesh than the energies' moved an energy of adsorption by up to 0.01 eV (0.7%), a wider cell (where the site was the same) by 0.01 eV (0.6%), and more held layers by 0.04 eV (2.3%), where the percentages are of those energies' mean size.", "method": "Plane-wave PAW DFT in our DFT code. rev-vdW-DF2 made the structures and vibrations, from starts that learned potentials proposed, and r²SCAN+rVV10, optB88-vdW and RPBE are single points on those structures. optB88-vdW is close kin to rev-vdW-DF2, so their agreement shows little, and RPBE has no dispersion, so it binds large fragments too weakly. A star marks what is adsorbed. Each fragment is alone in its cell on a clean face, where a film that grows is crowded and rough. Energies are electronic, with no zero-point energy unless they say so. The slab is Al66Ta18, with its lowest 48 atoms held, in a cell of 1.40 nm² by 22.5 Å, with a dipole correction. Its k-mesh is 2×2 shifted for structures and 3×3 for energies, which are extrapolated from a Gaussian smearing of 0.2 eV. Each energy had a search for lower electronic states. rev-vdW-DF2's also tested for a magnet, and the other methods have spin only where it found one. Wavenumbers are with the slab held still, so by the reduced mass the stretch of a bond to one of its atoms is too low, by up to about half where that atom is much the lighter. Reactants and products are each at their lowest found, and apart, from runs that aren't among those timed here. Atoms count as bonded within 1.22 times the sum of their covalent radii plus 0.1 Å, and hollows of different stacking aren't told apart.", "search": "The learned potential PET-MAD began 18 scans and 40 guesses with the bonds half made, and refined the lowest, which it also tried at 24 other places. Another learned potential climbed from 32 copies of the lowest tops. DFT tried 2 of the lowest paths, and a lower one may exist. Moves between sites and conformers are taken to be faster than the step. One calculator jumped between all these structures, which is the likely cause of any warning on its trajectory's energy.", "known_errors": ["Against 15 barriers of small molecules on Ru, Rh, Ir and NiAl, derived from measurements (three are those of functionals that match molecular beams, one of them RPBE), the mean absolute error was 0.41 eV (46% of the mean size) in rev-vdW-DF2, 0.50 (55%) in r²SCAN+rVV10, 0.35 (39%) in optB88-vdW and 0.16 (18%) in RPBE. On average rev-vdW-DF2 put the 7 from the gas 0.56 eV (77%) too low, the 5 splittings on the surface 0.29 eV (31%) too low and the 3 recombinations 0.28 eV (22%) too high. In rev-vdW-DF2, 29 differences between them of over 0.2 eV (0.87 on average) were 58% off, and 86% had the right sign. So rev-vdW-DF2 missed our pass mark (0.2 eV and 25%, with differences under 50% off and 85% right in sign). RPBE met it. Trends between faces are barely tested. No measured case had a halogen, a precursor or a large ligand, or was on Mo or a silicide.", "A random 162 steps were searched again on PET-MAD alone, about three times as hard and from another seed. In rev-vdW-DF2 its top was over 0.1 eV lower (about 14% of a typical barrier) in 24, and that much higher in 11. Only 10 of the lower ones were converged saddles that lead to the products, and those were at most 0.5 eV lower.", "As a test of the program alone, VASP made r²SCAN+rVV10 single points on the same structures for 1099 steps of smaller fragments without spin. Its barriers differed from our DFT code's by a mean 0.004 eV (0.6% of their mean size), and by at most 0.03."], "outcome": "The top is a saddle that was converged on DFT's forces, with a negative curvature along its mode. DFT relaxations from its two sides gave the structures before and after it. Those could stop at 0.05 eV/Å, so either may be a shelf and no true minimum.", "top_above_the_reactants_eV": {"rev-vdW-DF2": 1.56, "r²SCAN+rVV10": 1.69, "optB88-vdW": 1.58, "RPBE": 1.58, "range": "0.13 eV, 8% of their mean size (0.13 eV without RPBE)"}, "reaction_energy_eV": {"rev-vdW-DF2": 0.99, "r²SCAN+rVV10": 1.08, "optB88-vdW": 0.98, "RPBE": 0.98, "range": "0.10 eV, 10% of their mean size (0.10 eV without RPBE)", "signs": "agree"}, "rates": {"about": "By transition-state theory, at kT/h over the highest in free energy of the top and the two sides, with no tunnelling, diffusion or count of equivalent paths. Where two fragments meet, a constant is per site, and is to be multiplied by both coverages. The adsorbate's atoms vibrate harmonically on a rigid slab, with imaginary modes and those under 50 cm⁻¹ raised to that, which understates the entropy of what is loosely bound.", "°C": [200, 300, 400], "forward": {"rev-vdW-DF2_zero_point_change_to_the_top_eV": -0.2, "rev-vdW-DF2_prefactor_over_the_top_at_300_°C_per_s": "1.0e+13", "log10_rate_constant_per_s": {"rev-vdW-DF2": [-1.6, 1.0, 2.9], "r²SCAN+rVV10": [-2.9, -0.1, 1.9], "optB88-vdW": [-1.8, 0.9, 2.8], "RPBE": [-1.8, 0.9, 2.8], "range": [1.3, 1.1, 1.0], "range_without_RPBE": [1.3, 1.1, 1.0]}}, "backward": {"rev-vdW-DF2_zero_point_change_to_the_top_eV": -0.01, "rev-vdW-DF2_prefactor_over_the_top_at_300_°C_per_s": "1.3e+13", "log10_rate_constant_per_s": {"rev-vdW-DF2": [7.1, 8.2, 9.0], "r²SCAN+rVV10": [6.7, 7.9, 8.7], "optB88-vdW": [6.8, 8.0, 8.8], "RPBE": [6.8, 8.0, 8.8], "range": [0.4, 0.3, 0.3], "range_without_RPBE": [0.4, 0.3, 0.3]}}}, "in_rev-vdW-DF2": {"apart": {"CH2N*": "C to 1 Ta; N to 2 Al and 1 Ta", "HCN*": "C to 2 Al and 1 Ta; N to 2 Al and 1 Ta", "H*": "H to 2 Al"}, "along_the_path": {"before": {"eV_against_the_top_on_the_structures_mesh": -1.59, "parting_C1–H2_Å": 1.1, "bonded": "C to 1 Ta; N to 2 Al and 1 Ta"}, "top": {"eV_against_the_top_on_the_structures_mesh": 0.0, "parting_C1–H2_Å": 1.88, "bonded": "C to 1 Al and 1 Ta; H to 1 Al; N to 2 Al and 1 Ta"}, "after": {"eV_against_the_top_on_the_structures_mesh": -0.86, "parting_C1–H2_Å": 2.48, "bonded": "C to 1 Al and 1 Ta; H to 2 Al; N to 2 Al and 1 Ta"}}, "at_the_top": {"bonds_to_the_slab_Å": {"C1–Ta(s)": [2.21], "C1–Al(s)": [2.48], "H2–Al(s)": [1.69], "N4–Al(s)": [1.91, 1.96], "N4–Ta(s)": [2.34]}, "own_bonds_Å": {"C1–H3": 1.1, "C1–N4": 1.37}, "bader_charge_e": -2.3, "bader_charges_e": {"C1": -0.06, "H2": -0.53, "H3": 0.06, "N4": -1.76}, "work_function_eV": {"clean": 4.01, "with_it": 4.03}, "d_band_centre_of_the_bonded_atoms_when_clean_eV": 0.47, "largest_move_of_a_slab_atom_Å": 0.24, "wavenumbers_cm-1": "759i 253 281 375 435 480 508 846 1057 1152 1498 2956", "structure_Å": "C1 0.00 0.00 0.99; H2 -1.27 -1.17 1.73; H3 0.57 -0.38 1.85; N4 -0.11 1.35 0.80; Ta(s) -0.04 0.17 -1.22; Al(s) -1.42 -1.89 0.22; Al(s) -1.57 2.31 0.04; Al(s) 1.41 2.33 0.06"}}, "notes_on_the_results": {"doubts": ["The minimum just after the top lies 0.34 eV below the products apart, so the way back from there is that much higher."]}, "run_times": ["a search for a fragment's poses with the learned potential PET-MAD (88 atoms): 216 s on 16 vCPUs (Intel Xeon).", "a search for a step's saddles with the learned potential PET-MAD (88 atoms): 996 s on 16 vCPUs (Intel Xeon).", "rev-vdW-DF2 search for a saddle and its ends in our DFT code, with the learned potential PET-MAD choosing the steps (88 atoms): 2,068 s on 16 vCPUs (Intel Xeon).", "rev-vdW-DF2 relaxation of a slab in our DFT code (84 atoms): 35 s on 16 vCPUs (AMD EPYC).", "rev-vdW-DF2 single point on a slab in our DFT code, with a search for lower electronic states, 3 runs (84 to 88 atoms): 15 to 378 s each on 16 vCPUs (AMD EPYC, Intel Xeon).", "r²SCAN+rVV10 single point on a slab in our DFT code, with a search for lower electronic states, 2 runs (84 to 88 atoms): 89 to 127 s each on 16 vCPUs (AMD EPYC).", "optB88-vdW single point on a slab in our DFT code, with a search for lower electronic states, 2 runs (84 to 88 atoms): 43 s each on 16 vCPUs (AMD EPYC).", "RPBE single point on a slab in our DFT code, with a search for lower electronic states, 2 runs (84 to 88 atoms): 25 to 45 s each on 16 vCPUs (AMD EPYC).", "searches for saddles and their ends with a learned potential, and not DFT (88 atoms): 8 s on one shared H100.", "rev-vdW-DF2 force constants of an adsorbate by finite differences in our DFT code (88 atoms): 594 s on 16 vCPUs (AMD EPYC)."]}